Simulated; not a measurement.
{"material": "amorphous Si₃₈As₂₉Se₃₃", "nominal_atomic_percent": {"As": 29.0, "Se": 33.0, "Si": 38.0}, "how_its_cells_were_made": "A learned potential (a NEP) cooled 6 melts of about 100 atoms (starting temperature 1200 K) at 0.7 K/ps, under 0.3 GPa, and another, PET-MAD, annealed them. VASP, in r²SCAN+rVV10 without spin, then relaxed each glass's atoms and volume at 0 K. The melts were cooled under a load, which was chosen to bring six trial glasses near their measured densities. So fast a quench leaves more disorder than a real glass has, and the composition may really crystallise or unmix.", "cell": "Number 5 of 6. One cell's values scatter about the glass's.", "atoms_in_the_cell": {"As": 28, "Se": 32, "Si": 37}, "structure": {"method": "A learned potential's quench, last relaxed in r²SCAN+rVV10 by our DFT code.", "cubic_cell_side_angstrom": 14.006, "positions_angstrom": {"As": [[1.89, 9.36, 1.43], [3.26, 8.56, 5.0], [10.76, 13.14, 1.99], [4.0, 13.02, 5.65], [10.79, 9.46, 8.01], [4.22, 0.21, 1.11], [1.82, 3.16, 0.45], [0.42, 8.53, 3.26], [4.47, 3.32, 8.82], [9.51, 13.37, 8.37], [12.54, 11.03, 11.76], [6.39, 1.62, 12.13], [2.43, 12.28, 3.89], [10.6, 11.7, 6.94], [12.13, 4.08, 2.93], [1.81, 13.53, 1.38], [12.88, 0.78, 12.8], [5.09, 9.63, 6.39], [0.25, 12.02, 5.03], [2.78, 0.86, 11.41], [11.51, 10.33, 13.85], [3.27, 5.39, 9.74], [2.43, 5.11, 3.99], [11.77, 0.28, 3.94], [12.57, 7.54, 2.04], [3.26, 4.48, 12.04], [8.27, 8.69, 5.59], [6.81, 11.29, 8.18]], "Se": [[5.17, 8.7, 10.17], [8.78, 4.15, 3.37], [11.04, 10.11, 3.99], [6.24, 6.62, 3.46], [4.71, 7.58, 13.76], [5.67, 2.95, 4.46], [9.6, 6.1, 0.38], [6.06, 6.17, 7.58], [10.59, 3.2, 6.35], [3.19, 11.95, 9.28], [10.99, 7.35, 11.0], [5.86, 3.83, 0.71], [9.46, 6.1, 8.43], [13.93, 11.47, 8.59], [10.61, 2.4, 10.12], [0.8, 11.65, 12.23], [6.84, 5.6, 11.38], [2.65, 1.88, 8.03], [11.56, 6.65, 5.2], [1.92, 1.72, 4.31], [12.94, 4.79, 13.23], [0.46, 8.11, 12.3], [5.45, 12.16, 12.12], [7.7, 12.33, 4.75], [5.78, 0.42, 8.68], [8.59, 10.13, 10.97], [12.88, 4.9, 8.35], [0.57, 8.35, 7.15], [9.73, 2.41, 0.12], [13.07, 0.95, 8.09], [5.35, 10.72, 2.66], [9.49, 13.13, 12.26]], "Si": [[13.09, 9.38, 8.55], [3.05, 7.23, 1.34], [4.6, 0.17, 12.78], [8.37, 10.96, 6.45], [10.18, 4.16, 1.53], [5.15, 5.52, 12.93], [8.4, 12.3, 10.17], [11.34, 0.3, 9.46], [1.72, 5.23, 1.68], [10.64, 8.66, 5.77], [3.41, 11.24, 7.09], [11.05, 5.34, 6.99], [13.24, 10.61, 3.4], [6.57, 4.45, 2.97], [13.4, 5.4, 1.43], [3.59, 0.18, 9.28], [3.95, 6.87, 3.48], [0.99, 1.64, 2.17], [3.23, 10.13, 3.25], [11.48, 6.55, 13.11], [5.59, 11.43, 4.84], [0.08, 13.06, 13.86], [12.67, 1.82, 2.46], [7.88, 7.61, 7.69], [12.65, 11.82, 1.37], [5.38, 6.48, 9.74], [7.24, 9.3, 9.29], [3.88, 2.55, 1.32], [6.56, 13.65, 10.73], [4.4, 2.57, 11.11], [12.85, 8.69, 10.81], [12.73, 8.31, 13.89], [3.57, 3.11, 3.56], [11.59, 13.29, 11.54], [11.84, 2.87, 8.25], [1.12, 10.59, 6.77], [11.46, 1.0, 0.67]]}}, "density": {"method": "The volume that VASP's r²SCAN+rVV10 gave after the learned potential's quench.", "known_error": "It was about 4% under the measured density in 32 chalcogenide glasses and films.", "g_per_cm3": 3.42}, "thermal_conductivity": {"method": "Calculated by the harmonic theory of Allen and Feldman, in r²SCAN+rVV10 without spin, by our plane-wave PAW DFT code. That relaxed the cell's atoms again at its volume, to 0.003 eV/Å, and found its force constants by perturbation theory, at 300 eV and Γ. They were interpolated to 4×4×4 wavevectors, with the long-ranged forces of the Born charges. A mode's diffusivity sums its couplings to the others by the heat flux, and we gave that sum's delta function a Gaussian's standard deviation of 0.61 meV, which is four spacings of the lower half of the modes. The modes have Bose–Einstein statistics, and the structure is frozen at every temperature. Anharmonicity, the long free paths of sound waves, any electrons' heat and a film's interfaces are left out.", "known_error": "It usually reads low, and it failed its check on changes. For about 35 chalcogenide glasses and films at room temperature, it gave a median of about 0.75 of the measured value, and 0.6 to 1.15 for eight in ten. Most bulk selenides read about 0.7, as did Ge₂Sb₂Te₅, the best-measured film, while one laboratory's films and two Te-rich glasses mostly read high. It followed the changes among bulk Ge–Ga–Se glasses, but among like tellurides it did worse than assuming none. Other temperatures are unchecked, and many such glasses soften or crystallise below 600 K.", "at_300_k_w_per_m_k": 0.176, "along_x_y_and_z_at_300_k_w_per_m_k": [0.165, 0.217, 0.145], "by_temperature_w_per_m_k": {"100 K": 0.142, "150 K": 0.158, "200 K": 0.167, "250 K": 0.173, "300 K": 0.176, "400 K": 0.179, "500 K": 0.181, "600 K": 0.182}}, "dielectric_response": {"method": "Perturbation theory in r²SCAN+rVV10 by our DFT code, on one shifted k-point, with the ions' part from the harmonic modes at Γ. One soft mode can dominate that part in a cell.", "known_error": "These weren't checked against measurements, and defect levels in a quenched cell's gap can inflate them. In 99 chalcogenide cells the electronic constant was a median 6% above that of a method in VASP, and the static one 9%. In this cell, the program warned that the k-points may be too few for this response.", "electronic_dielectric_constant": 7.66, "static_dielectric_constant": 10.5, "mean_born_charges_e": {"As": -0.55, "Se": -1.41, "Si": 1.64}}, "run_times": ["r²SCAN+rVV10 relaxation, perturbation theory with a field and Allen–Feldman sums in our DFT code (97 atoms): 689 s on 16 vCPUs (AMD EPYC)."]}